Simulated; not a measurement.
{"formula": "Rb2GaTiBr6", "space_group": "P2_1/c", "property": "electric field gradients and quadrupole couplings", "method": {"name": "r²SCAN+U+rVV10 (U = 1.4 eV on Ti)", "program": "dft", "known_error": "In our tests on 74 crystals, none a known magnet or with a U, 83 quadrupole couplings lay typically 10% from the measured ones, but small ones can be far off, and in four salts with nearly degenerate d orbitals Fe's Mössbauer splittings were mostly 1.6 to 3 times too large."}, "notes": ["The gradients are for atoms at rest. Vzz is the tensor's principal value of largest size. A coupling is the size of eQVzz/h, for the isotope's tabulated quadrupole moment Q (Stone, IAEA, INDC(NDS)-0833, 2021). A site's number counts its element's sites in the structure's order.", "The gradients are those of the magnetic state, whose order, uneven filling of the orbitals or slight distortion can give a site a gradient or an asymmetry that the structure's symmetry forbids. Where it makes a site's atoms differ, the largest is given. An NQR line leaves out the hyperfine field of that order, which would split it.", "The remaining notes are on the crystal's structure and ground state.", "In our tests on five chlorides and bromides, the gap in r²SCAN with a U was up to 1.5 eV too narrow.", "r²SCAN+U+rVV10 can choose the wrong magnetic order, or give one to a crystal that really has none.", "A U can give moments to a compound with one d electron that really has none, as it does the metal SrVO₃, and VO₂, whose ions really pair."], "caution": "Some of these results are doubtful; see the notes after them.", "structure": {"cell": {"a": 7.589, "b": 7.818, "c": 13.422, "beta": 125.39}, "sites": [["Rb", "4e", 0.2712, 0.0674, 0.7494], ["Ga", "2a", 0, 0, 0], ["Ti", "2d", 0.5, 0, 0.5], ["Br", "4e", 0.1953, -0.0002, 0.2672], ["Br", "4e", 0.2534, 0.684, 0.0368], ["Br", "4e", 0.3517, 0.221, 0.0314]], "relaxed_in": "r²SCAN+U+rVV10 (U = 1.4 eV on Ti)", "starting_structure": "a calculated one from the Alexandria database"}, "values": {"sites": {"Rb": {"Vzz_1e21_V_per_m2": -1.31, "asymmetry": 0.96, "isotope": "87Rb", "quadrupole_coupling_size_MHz": 4.23, "highest_NQR_line_MHz": 2.42}, "Ga": {"Vzz_1e21_V_per_m2": -0.3, "asymmetry": 0.42, "isotope": "69Ga", "quadrupole_coupling_size_MHz": 1.25, "highest_NQR_line_MHz": 0.645}, "Ti": {"Vzz_1e21_V_per_m2": 8.35, "asymmetry": 0.17, "isotope": "49Ti", "quadrupole_coupling_size_MHz": 49.9, "highest_NQR_line_MHz": 10.7}, "Br1": {"Vzz_1e21_V_per_m2": 19.4, "asymmetry": 0.11, "Vzz_axis": "towards a neighbouring Ti", "isotope": "79Br", "quadrupole_coupling_size_MHz": 145, "highest_NQR_line_MHz": 72.4}, "Br2": {"Vzz_1e21_V_per_m2": 18.7, "asymmetry": 0.18, "Vzz_axis": "towards a neighbouring Ti", "isotope": "79Br", "quadrupole_coupling_size_MHz": 140, "highest_NQR_line_MHz": 70.2}, "Br3": {"Vzz_1e21_V_per_m2": 19.6, "asymmetry": 0.08, "Vzz_axis": "towards a neighbouring Ti", "isotope": "79Br", "quadrupole_coupling_size_MHz": 146, "highest_NQR_line_MHz": 73.3}}}, "ground_state": {"method": "r²SCAN+U+rVV10", "program": "dft", "energy_above_hull_meV_per_atom": 56, "magnetic_order": "antiferromagnetic"}, "notes_on_the_results": {"notes": ["By Löwdin's projections, Br1's p orbital along the axis of Vzz holds 1.70 electrons, and the two across it 1.91 each on average; Br2's p orbital along the axis of Vzz holds 1.71 electrons, and the two across it 1.91 each on average; Br3's p orbital along the axis of Vzz holds 1.70 electrons, and the two across it 1.91 each on average. These counts move charge from anions to cations, so they compare only between sites with like neighbours, and to about 0.03 electron. In our tests such counts followed large changes of a gradient, but not always those of about 10%.", "Where the asymmetry is near 1, Vzz's sign and axis say little.", "The remaining notes are on the crystal's structure and ground state.", "The spins lie 7.6 Å or more apart and hardly couple, so they would be paramagnetic at all but the lowest temperatures.", "The electrons with a U may settle in several states, and this is the lowest that a search found in this cell."]}, "run_times": {"this_property": ["r²SCAN+U+rVV10 single point with electric field gradients (40 atoms, 32 k-points, spin-polarised): 92 s on 16 vCPUs (Intel Xeon).", "r²SCAN+U+rVV10 single point (40 atoms, 32 k-points, spin-polarised): 1.9 min on 16 vCPUs (Intel Xeon).", "Together these used 55 vCPU-minutes."]}}